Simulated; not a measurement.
{"formula": "Ti3NiO", "space_group": "Cmcm", "property": "plasma frequency and Fermi velocity", "method": {"name": "r²SCAN", "program": "The DFT code and BoltzTraP2 26.3.1", "known_error": "In our tests on 28 metals, its plasma frequencies missed the measured ones by 13% in the median and were mostly too high, most of all in the magnets Fe and FeSn, at 1.7 and 2.6 times the measured."}, "notes": ["BoltzTraP2 interpolated the bands from 306 irreducible k-points. The sums over the Fermi surface are at 300 K, without spin–orbit coupling. The plasma frequency is Drude's, unscreened. All electrons are taken to have one mean free path λ, which isn't calculated. Correlations that make electrons heavier are left out."], "structure": {"cell": {"a": 3.043, "b": 10.214, "c": 8.114}, "sites": [["Ti", "4c", 0, 0.0563, 0.25], ["Ti", "8f", 0, 0.366, 0.0563], ["Ni", "4c", 0, 0.7513, 0.25], ["O", "4a", 0, 0, 0]], "relaxed_in": "r²SCAN", "starting_structure": "a calculated one from the Alexandria database"}, "values": {"plasma_frequency_eV": 3.07, "rms_fermi_velocity_1e5_m_per_s": 2.51, "resistivity_times_mean_free_path_1e-16_ohm_m2": 14.1, "lowest_plasma_frequency_eV": 2.75, "highest_plasma_frequency_eV": 3.61, "resistivity_times_mean_free_path_along_best_axis_1e-16_ohm_m2": 10.9, "resistivity_times_mean_free_path_along_worst_axis_1e-16_ohm_m2": 16.9}, "ground_state": {"method": "r²SCAN", "program": "dft", "energy_above_hull_meV_per_atom": 19, "magnetic_order": "none"}, "notes_on_the_results": {"notes": ["The plasma frequency is 3.61 eV along a, 2.77 along c and 2.75 along b, with a root mean square of 3.07. On their own k-mesh, these sums have 0.72 states per eV and atom at the Fermi level.", "The resistivity times λ is 10.9 × 10⁻¹⁶ Ω m² along a, 16.0 along c and 16.9 along b, with a harmonic mean of 14.1."]}, "run_times": {"this_property": ["r²SCAN single point with band energies, 3 runs (10 atoms, 432 k-points): from 7 s (bands at 120 k-points) to 20 s (bands at 320 k-points) on 16 vCPUs (AMD EPYC), summing to 37 s.", "BoltzTraP2, band interpolation and Boltzmann transport, 2 runs (10 atoms, 8 bands): 3 s (120 irreducible k-points) and 4 s (306 irreducible k-points) on 4 vCPUs (Intel Xeon).", "Together these used 10 vCPU-minutes."]}}